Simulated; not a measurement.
{"formula": "CsCr5S8", "space_group": "C2/m", "property": "magnetic ground state among collinear orders", "method": {"name": "r²SCAN", "program": "dft", "known_error": "On insulators without a U in our tests, it told rightly whether a magnet has a net moment or is an antiferromagnet in 124 of 135, missed measured ordered moments by 0.4 μB on average, and gave an order to 9 of 22 that really have none. Its competing phases and elements may have used one too. Put on one zero, their energies agreed within 0.13 meV per atom in nine of ten, but about one magnetic run in fifty ended in another state."}, "notes": ["The moments are spins alone, and a site's is that within a sphere whose radius is about 0.4 of its atom's shortest bond.", "A label such as Cr1 counts that element's sites, in the structure's order."], "caution": "Some of these results are doubtful; see the notes after them.", "values": {"magnetic_order": "antiferromagnetic", "kind_of_order_is_decided_in_this_method": true, "net_moment_μB_per_formula_unit": 0.0, "site_moments_μB": {"Cr1": [2.75, -2.75], "Cr2": [2.7, -2.7], "Cr3": [2.73, -2.73], "S1": [0.05, -0.05], "S3": [0.1, -0.1], "S4": [0.08, -0.08]}, "list_of_orders": [{"order": "the ground state's order (spins opposed in all of the Cr2–Cr3 pairs at 3.05 Å, none of the Cr1–Cr2 pairs at 3.43 Å, all of the Cr2–Cr2 pairs at 3.64 Å, all of the Cr1–Cr3 pairs at 4.47 Å and all of the Cr2–Cr3 pairs at 4.65 Å)", "energy_meV_per_magnetic_atom": -7.2}, {"order": "spins opposed in half of the Cr2–Cr3 pairs at 3.05 Å, half of the Cr1–Cr2 pairs at 3.43 Å, all of the Cr2–Cr2 pairs at 3.64 Å, none of the Cr1–Cr3 pairs at 4.47 Å and half of the Cr2–Cr3 pairs at 4.65 Å", "energy_meV_per_magnetic_atom": -0.3}, {"order": "spins opposed in all of the Cr2–Cr3 pairs at 3.05 Å, none of the Cr1–Cr2 pairs at 3.43 Å, none of the Cr2–Cr2 pairs at 3.64 Å, all of the Cr1–Cr3 pairs at 4.47 Å and all of the Cr2–Cr3 pairs at 4.65 Å", "energy_meV_per_magnetic_atom": -0.1}, {"order": "parallel spins", "energy_meV_per_magnetic_atom": 0}]}, "structure": {"cell": {"a": 18.07, "b": 3.516, "c": 8.819, "beta": 105.23}, "sites": [["Cs", "2a", 0, 0, 0], ["Cr", "2d", 0, 0.5, 0.5], ["Cr", "4i", 0.1617, 0, 0.4847], ["Cr", "4i", 0.2055, 0, 0.833], ["S", "4i", 0.0762, 0, 0.6494], ["S", "4i", 0.2597, 0, 0.3403], ["S", "4i", 0.3269, 0, 0.0164], ["S", "4i", 0.4106, 0, 0.6599]], "relaxed_in": "r²SCAN", "starting_structure": "a measured one from the Crystallography Open Database"}, "ground_state": {"method": "r²SCAN", "program": "dft", "energy_above_hull_meV_per_atom": 0}, "notes_on_the_results": {"notes": ["By their coarse meshes of k-points, the list's energies can be several meV off.", "Learned potentials relaxed some other structures of this formula and put them higher, and DFT didn't calculate them, so one may still be lower.", "Spins are opposed in all of the Cr2–Cr3 pairs at 2.96 Å and in none of the Cr1–Cr2 pairs at 3.44 Å.", "This is the lowest state found from 32 collinear starts. The list's distances and energies, per Cr, are from rougher runs with fewer k-points, on the structure relaxed from parallel spins. With the two compared states relaxed and with the full k-points, this state lies 13.4 meV per Cr below parallel spins. The list leaves out further states, from +1.6 up.", "Without a U, the gap in r²SCAN of a compound with moments on an open d shell can be several times too narrow."]}}